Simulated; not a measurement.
{"material": "amorphous B₀.₇Sc₀.₃O₁.₅ on AlGaAs₂", "family": "amorphous insulators on silicon, germanium and other cubic channels", "design": {"channel": "AlGaAs2", "host": "B", "guest": "Sc", "share": 0.3, "nitrogen": 0}, "what": "one periodic stack of amorphous B₀.₇Sc₀.₃O₁.₅ and AlGaAs₂(001), with two interfaces", "formula": "Al24Ga24Sc18As40B42O102", "method": "A stack is periodic, with two abrupt interfaces on AlGaAs₂(001), and has no native oxide, interlayer, hydrogen or fixed charge. Both of the channel's faces end in Al and Ga. The insulator has just enough extra anions to take the electrons of the faces' cut bonds. The channel is an unstrained, ordered cell of eight atoms, and not a random alloy. The insulator was melted and quenched between the faces by the learned potential PET-MAD, with every mass set to 25 u, under restraints that keep the channel whole, its back bonds free of anions, the anions apart and the film unpolarised. Then r²SCAN relaxed it for up to about eight steps at one k-point, with the channel's inner planes held, and lined up the two sides by the potentials at their atoms. The insulator's edges are medians over 6 cells of the glass alone, which PET-MAD quenched and r²SCAN relaxed. They are from PBE0 with 1/ε∞ of exact exchange, in one snapshot of PET-MAD's zero-point and 300 K vibrations. The channel's edges are HSE06's at r²SCAN's lattice, with the valence edge raised as spin–orbit coupling raises r²SCAN's. The code is our DFT code, but for the channel's lattice and spin–orbit shift and the glass's ε∞, which are VASP's.", "check_against_measurements": {"summary": "This method failed its check, against internal photoemission from one group on 12 channels and photoemission from seven groups on silicon. Between channels, a change in the insulator's conduction edge over the channel's valence edge was 0.68 eV off (root mean square), where 0.5 was allowed and predicting no change gives 0.70. A change of insulator was 0.69 eV off for electrons, against 0.64, and 0.87 for holes, against 0.92. Without silica, both were about twice as far off as predicting no change. Against internal photoemission, the conduction edges of insulators other than silica lay 0.5 eV too low on silicon, on average, and 0.5 eV too high on germanium. Barriers for holes were 0.7 eV too high on average, and Al₂O₃'s and HfO₂'s on silicon 0.9 to 2.3 eV too high. Nine of the alloy channels weren't compared, SiGe among them. The channel's gap, which the barrier for electrons subtracts, is unchecked, as are the density, the permittivity and the bonds.", "properties": {}}, "caveats": ["The potential feels no long-range field, and it sets where the ions near the interface end up, and so the interface's dipole. Melting eight pairs again in r²SCAN moved their mean barriers by up to 0.7 eV, and the standard errors leave that out.", "A stack has a gap if r²SCAN gives it over 0.3 eV at its one k-point. The others are averaged in, and the mean is unsound if they are the majority.", "By our own rule, a cell is partly crystallised if its cations' strongest Bragg peak is over half a perfect crystal's. Glassy ones have 0.15 to 0.4 of it, and some lie between.", "The hybrid's gaps of these glasses can miss those of real films by about 2 eV either way. Silica's is 9.9 eV against a measured 8.9 (Afanas'ev and Stesmans, 2000)."], "this_stack": {"electron_barrier_ev": 1.955, "hole_barrier_ev": 4.541, "r2scan_gap_at_one_k_point_ev": 2.21}, "mean_of_all_stacks": {"electron_barrier_ev": 2.104, "hole_barrier_ev": 4.394, "percent_with_a_gap": 100.0}, "partly_crystallised": false, "strongest_bragg_peak_of_the_cations": 0.182, "mean_atom_of_the_channel_faces": {"bonds_to_insulator_anions": 2.125, "bonds_to_insulator_cations": 0.188, "bonds_along_the_face": 0.0, "share_with_under_four_bonds": 0.062}, "largest_force_left_ev_angstrom": 0.274, "quench_ps": 13.8, "structure_from_learned_potential": {"lattice_angstrom": [[11.347, 0.0, 0.0], [0.0, 11.347, 0.0], [0.0, 0.0, 33.277]], "sites_fractional": [["Al", 0.9741, 0.9685, 0.4263], ["Ga", 0.2714, 0.2809, 0.4178], ["Al", 0.0267, 0.522, 0.4341], ["Ga", 0.229, 0.7201, 0.4203], ["Al", 0.5038, 0.0448, 0.4393], ["Ga", 0.7489, 0.2442, 0.4207], ["Al", 0.4822, 0.4913, 0.4284], ["Ga", 0.7744, 0.7828, 0.4104], ["As", 0.1176, 0.386, 0.3836], ["As", 0.3806, 0.1269, 0.3832], ["As", 0.1227, 0.8731, 0.382], ["As", 0.3768, 0.6207, 0.3812], ["As", 0.6217, 0.3788, 0.3841], ["As", 0.88, 0.1189, 0.3831], ["As", 0.6131, 0.8943, 0.3856], ["As", 0.8783, 0.6134, 0.3855], ["Al", 0.0005, 0.2506, 0.3415], ["Ga", 0.2509, 0.9998, 0.3417], ["Al", 0.999, 0.7461, 0.341], ["Ga", 0.2492, 0.5017, 0.3396], ["Al", 0.5024, 0.2518, 0.3407], ["Ga", 0.748, 0.9992, 0.3406], ["Al", 0.5019, 0.7553, 0.3423], ["Ga", 0.7487, 0.4985, 0.3415], ["As", 0.1246, 0.125, 0.2984], ["As", 0.3754, 0.375, 0.2984], ["As", 0.1246, 0.625, 0.2984], ["As", 0.3754, 0.875, 0.2984], ["As", 0.6246, 0.125, 0.2984], ["As", 0.8754, 0.375, 0.2984], ["As", 0.6246, 0.625, 0.2984], ["As", 0.8754, 0.875, 0.2984], ["Al", 0.0, 0.0, 0.2558], ["Ga", 0.25, 0.25, 0.2558], ["Al", 0.0, 0.5, 0.2558], ["Ga", 0.25, 0.75, 0.2558], ["Al", 0.5, 0.0, 0.2558], ["Ga", 0.75, 0.25, 0.2558], ["Al", 0.5, 0.5, 0.2558], ["Ga", 0.75, 0.75, 0.2558], ["As", 0.1246, 0.375, 0.2131], ["As", 0.3754, 0.125, 0.2131], ["As", 0.1246, 0.875, 0.2131], ["As", 0.3754, 0.625, 0.2131], ["As", 0.6246, 0.375, 0.2131], ["As", 0.8754, 0.125, 0.2131], ["As", 0.6246, 0.875, 0.2131], ["As", 0.8754, 0.625, 0.2131], ["Al", 0.0, 0.25, 0.1705], ["Ga", 0.25, 0.0, 0.1705], ["Al", 0.0, 0.75, 0.1705], ["Ga", 0.25, 0.5, 0.1705], ["Al", 0.5, 0.25, 0.1705], ["Ga", 0.75, 0.0, 0.1705], ["Al", 0.5, 0.75, 0.1705], ["Ga", 0.75, 0.5, 0.1705], ["As", 0.1246, 0.125, 0.1279], ["As", 0.3754, 0.375, 0.1279], ["As", 0.1246, 0.625, 0.1279], ["As", 0.3754, 0.875, 0.1279], ["As", 0.6246, 0.125, 0.1279], ["As", 0.8754, 0.375, 0.1279], ["As", 0.6246, 0.625, 0.1279], ["As", 0.8754, 0.875, 0.1279], ["Al", 0.0051, 0.9965, 0.0848], ["Ga", 0.2523, 0.2499, 0.082], ["Al", 0.0027, 0.4971, 0.0844], ["Ga", 0.2493, 0.7502, 0.0858], ["Al", 0.5055, 0.9976, 0.0847], ["Ga", 0.7472, 0.2495, 0.0847], ["Al", 0.5032, 0.4932, 0.0842], ["Ga", 0.7543, 0.7457, 0.0857], ["As", 0.1207, 0.3741, 0.039], ["As", 0.3894, 0.1241, 0.0396], ["As", 0.1295, 0.872, 0.0405], ["As", 0.375, 0.624, 0.0455], ["As", 0.6246, 0.3659, 0.0388], ["As", 0.8721, 0.1185, 0.0458], ["As", 0.627, 0.8648, 0.0445], ["As", 0.8866, 0.6296, 0.0421], ["Al", 0.998, 0.2259, 0.0006], ["Ga", 0.2906, 0.9665, 0.0034], ["Al", 0.012, 0.7462, 0.994], ["Ga", 0.2223, 0.539, 0.0037], ["Al", 0.5029, 0.2435, 0.9888], ["Ga", 0.7686, 0.9744, 0.0046], ["Al", 0.4992, 0.7435, 0.0012], ["Ga", 0.7437, 0.517, 0.0051], ["O", 0.9186, 0.0845, 0.5491], ["Sc", 0.2029, 0.9384, 0.7185], ["O", 0.3946, 0.9787, 0.9029], ["B", 0.6334, 0.0816, 0.9365], ["O", 0.8062, 0.7175, 0.8397], ["Sc", 0.7939, 0.3858, 0.8252], ["O", 0.0735, 0.8184, 0.7027], ["O", 0.5893, 0.3764, 0.5888], ["O", 0.7752, 0.2237, 0.5321], ["O", 0.8471, 0.2275, 0.6994], ["O", 0.6304, 0.8318, 0.5197], ["O", 0.3123, 0.1245, 0.7788], ["O", 0.2718, 0.9779, 0.4966], ["O", 0.8901, 0.6735, 0.5713], ["B", 0.1396, 0.3412, 0.6647], ["O", 0.0897, 0.238, 0.6797], ["B", 0.0795, 0.9021, 0.8022], ["B", 0.9329, 0.3381, 0.4805], ["O", 0.2471, 0.5442, 0.6406], ["O", 0.1566, 0.2191, 0.9288], ["Sc", 0.0961, 0.6462, 0.9118], ["B", 0.4775, 0.3509, 0.5982], ["O", 0.9124, 0.8812, 0.5616], ["O", 0.1141, 0.6381, 0.4475], ["B", 0.7303, 0.7123, 0.8024], ["O", 0.3757, 0.9364, 0.7164], ["B", 0.4041, 0.4345, 0.959], ["B", 0.8381, 0.273, 0.7335], ["Sc", 0.3613, 0.2989, 0.5001], ["O", 0.9391, 0.2991, 0.6108], ["Sc", 0.6897, 0.079, 0.8092], ["O", 0.2924, 0.3925, 0.8662], ["O", 0.0546, 0.0026, 0.4687], ["O", 0.6515, 0.2574, 0.8203], ["O", 0.6402, 0.5864, 0.916], ["O", 0.5913, 0.845, 0.898], ["B", 0.3158, 0.034, 0.6372], ["B", 0.1353, 0.5474, 0.6565], ["B", 0.0785, 0.7667, 0.6651], ["O", 0.0484, 0.1442, 0.8576], ["B", 0.6492, 0.8451, 0.559], ["O", 0.6902, 0.0025, 0.9589], ["O", 0.0405, 0.7322, 0.5309], ["Sc", 0.6863, 0.3713, 0.5404], ["B", 0.2885, 0.0212, 0.907], ["O", 0.4966, 0.1248, 0.8152], ["B", 0.9317, 0.164, 0.8475], ["O", 0.8409, 0.3305, 0.4559], ["O", 0.7663, 0.7757, 0.7718], ["O", 0.5161, 0.4725, 0.9572], ["O", 0.2705, 0.3224, 0.7999], ["O", 0.2461, 0.3342, 0.6456], ["O", 0.9882, 0.7619, 0.9398], ["O", 0.6362, 0.1514, 0.4512], ["O", 0.6313, 0.0569, 0.8946], ["O", 0.2207, 0.2348, 0.4684], ["O", 0.3017, 0.5005, 0.9532], ["B", 0.104, 0.9555, 0.6365], ["O", 0.4561, 0.1476, 0.4796], ["O", 0.5788, 0.9675, 0.6955], ["O", 0.8316, 0.3179, 0.7682], ["Sc", 0.8779, 0.8922, 0.8464], ["O", 0.3834, 0.3176, 0.9655], ["Sc", 0.9877, 0.5494, 0.5381], ["O", 0.7948, 0.4825, 0.9508], ["O", 0.0678, 0.468, 0.9126], ["Sc", 0.1261, 0.8587, 0.4974], ["O", 0.6284, 0.6261, 0.9896], ["Sc", 0.5665, 0.6697, 0.5106], ["B", 0.9494, 0.7679, 0.5559], ["Sc", 0.8855, 0.8236, 0.7324], ["O", 0.2182, 0.9759, 0.6548], ["O", 0.5806, 0.1798, 0.9506], ["B", 0.5332, 0.2443, 0.8219], ["B", 0.8835, 0.1836, 0.5291], ["O", 0.0536, 0.4524, 0.5791], ["O", 0.6713, 0.5506, 0.5349], ["O", 0.4311, 0.6993, 0.867], ["B", 0.3175, 0.7295, 0.8611], ["O", 0.4412, 0.9151, 0.4567], ["B", 0.1611, 0.1296, 0.9545], ["B", 0.9783, 0.9809, 0.5528], ["O", 0.6545, 0.7554, 0.5857], ["O", 0.4238, 0.028, 0.6541], ["O", 0.8784, 0.9089, 0.9049], ["Sc", 0.6032, 0.6913, 0.8661], ["B", 0.6385, 0.9438, 0.8807], ["B", 0.7161, 0.0253, 0.5996], ["O", 0.9793, 0.8673, 0.7862], ["Sc", 0.4163, 0.8169, 0.9217], ["O", 0.2368, 0.0318, 0.9459], ["O", 0.4597, 0.3328, 0.8301], ["O", 0.1207, 0.6395, 0.978], ["O", 0.3164, 0.4529, 0.53], ["B", 0.114, 0.0463, 0.8587], ["O", 0.9716, 0.2453, 0.5059], ["B", 0.1339, 0.1867, 0.7149], ["Sc", 0.9208, 0.1671, 0.6461], ["O", 0.6575, 0.9643, 0.5745], ["B", 0.9492, 0.3932, 0.587], ["O", 0.4781, 0.6799, 0.9511], ["O", 0.5409, 0.5925, 0.4604], ["B", 0.3017, 0.4375, 0.634], ["Sc", 0.2167, 0.3741, 0.9176], ["B", 0.3387, 0.348, 0.833], ["B", 0.9105, 0.8569, 0.9394], ["B", 0.2914, 0.8761, 0.8063], ["Sc", 0.7345, 0.6038, 0.5877], ["B", 0.2657, 0.2357, 0.7723], ["O", 0.6734, 0.0442, 0.7543], ["O", 0.8535, 0.4423, 0.565], ["O", 0.5651, 0.3126, 0.4979], ["O", 0.7639, 0.4469, 0.8833], ["O", 0.9218, 0.273, 0.9596], ["B", 0.3956, 0.0686, 0.8011], ["Sc", 0.1525, 0.1161, 0.5049], ["B", 0.904, 0.6316, 0.8408], ["O", 0.7614, 0.5578, 0.6469], ["B", 0.4596, 0.9754, 0.6906], ["O", 0.8584, 0.6692, 0.7029], ["B", 0.3287, 0.1811, 0.5787], ["O", 0.2239, 0.0489, 0.8734], ["Sc", 0.9169, 0.3715, 0.9152], ["O", 0.4292, 0.2446, 0.5864], ["O", 0.8653, 0.0789, 0.8293], ["O", 0.8742, 0.8634, 0.4411], ["B", 0.5605, 0.2085, 0.4784], ["O", 0.0712, 0.9404, 0.8423], ["O", 0.1053, 0.1194, 0.9897], ["O", 0.9919, 0.4482, 0.4817], ["O", 0.8928, 0.2737, 0.858], ["O", 0.2754, 0.7929, 0.4694], ["O", 0.4098, 0.4362, 0.6172], ["O", 0.7842, 0.9359, 0.7063], ["O", 0.3969, 0.8594, 0.982], ["O", 0.1038, 0.0773, 0.7248], ["O", 0.3853, 0.9501, 0.8094], ["O", 0.0737, 0.6476, 0.6607], ["O", 0.6934, 0.9274, 0.8433], ["B", 0.5634, 0.5906, 0.9541], ["O", 0.0276, 0.0394, 0.6296], ["O", 0.1902, 0.9077, 0.7833], ["O", 0.9964, 0.6712, 0.8621], ["B", 0.6792, 0.9816, 0.7188], ["O", 0.2484, 0.7371, 0.8947], ["O", 0.0816, 0.8359, 0.6314], ["B", 0.3601, 0.5541, 0.536], ["O", 0.2689, 0.2024, 0.544], ["O", 0.8871, 0.8795, 0.9798], ["B", 0.8103, 0.6132, 0.6752], ["O", 0.2788, 0.7706, 0.8242], ["O", 0.8863, 0.5316, 0.8201], ["O", 0.7692, 0.0895, 0.6238], ["O", 0.4063, 0.6531, 0.5406], ["B", 0.3364, 0.9003, 0.4741], ["O", 0.0949, 0.9731, 0.5449], ["O", 0.3807, 0.3836, 0.444], ["O", 0.2065, 0.2584, 0.7374], ["O", 0.291, 0.0907, 0.6025], ["O", 0.0828, 0.4451, 0.6702], ["B", 0.7302, 0.504, 0.9169], ["O", 0.6303, 0.653, 0.8095]]}, "structure_after_r2scan": {"lattice_angstrom": [[11.347, 0.0, 0.0], [0.0, 11.347, 0.0], [0.0, 0.0, 33.277]], "sites_fractional": [["Al", 0.9792, 0.9696, 0.4277], ["Ga", 0.2692, 0.2758, 0.4185], ["Al", 0.0248, 0.5225, 0.433], ["Ga", 0.2252, 0.719, 0.4208], ["Al", 0.5023, 0.0357, 0.4381], ["Ga", 0.7437, 0.2464, 0.4223], ["Al", 0.482, 0.4895, 0.4281], ["Ga", 0.7791, 0.7846, 0.4113], ["As", 0.1185, 0.3846, 0.3844], ["As", 0.3786, 0.1241, 0.3835], ["As", 0.1226, 0.873, 0.3822], ["As", 0.3756, 0.6218, 0.3825], ["As", 0.6208, 0.3779, 0.3838], ["As", 0.8815, 0.1237, 0.3861], ["As", 0.6156, 0.8921, 0.3863], ["As", 0.8767, 0.6142, 0.3855], ["Al", 0.0006, 0.2511, 0.3417], ["Ga", 0.2505, 0.9991, 0.3413], ["Al", 0.999, 0.7465, 0.3409], ["Ga", 0.2498, 0.5017, 0.3401], ["Al", 0.5006, 0.2496, 0.3408], ["Ga", 0.75, 0.0021, 0.3416], ["Al", 0.5016, 0.7546, 0.3424], ["Ga", 0.7481, 0.4981, 0.3411], ["As", 0.1246, 0.125, 0.2984], ["As", 0.3754, 0.375, 0.2984], ["As", 0.1246, 0.625, 0.2984], ["As", 0.3754, 0.875, 0.2984], ["As", 0.6246, 0.125, 0.2984], ["As", 0.8754, 0.375, 0.2984], ["As", 0.6246, 0.625, 0.2984], ["As", 0.8754, 0.875, 0.2984], ["Al", 0.0, 0.0, 0.2558], ["Ga", 0.25, 0.25, 0.2558], ["Al", 0.0, 0.5, 0.2558], ["Ga", 0.25, 0.75, 0.2558], ["Al", 0.5, 0.0, 0.2558], ["Ga", 0.75, 0.25, 0.2558], ["Al", 0.5, 0.5, 0.2558], ["Ga", 0.75, 0.75, 0.2558], ["As", 0.1246, 0.375, 0.2131], ["As", 0.3754, 0.125, 0.2131], ["As", 0.1246, 0.875, 0.2131], ["As", 0.3754, 0.625, 0.2131], ["As", 0.6246, 0.375, 0.2131], ["As", 0.8754, 0.125, 0.2131], ["As", 0.6246, 0.875, 0.2131], ["As", 0.8754, 0.625, 0.2131], ["Al", 0.0, 0.25, 0.1705], ["Ga", 0.25, 0.0, 0.1705], ["Al", 0.0, 0.75, 0.1705], ["Ga", 0.25, 0.5, 0.1705], ["Al", 0.5, 0.25, 0.1705], ["Ga", 0.75, 0.0, 0.1705], ["Al", 0.5, 0.75, 0.1705], ["Ga", 0.75, 0.5, 0.1705], ["As", 0.1246, 0.125, 0.1279], ["As", 0.3754, 0.375, 0.1279], ["As", 0.1246, 0.625, 0.1279], ["As", 0.3754, 0.875, 0.1279], ["As", 0.6246, 0.125, 0.1279], ["As", 0.8754, 0.375, 0.1279], ["As", 0.6246, 0.625, 0.1279], ["As", 0.8754, 0.875, 0.1279], ["Al", 0.0029, 0.9998, 0.0853], ["Ga", 0.2499, 0.2517, 0.0828], ["Al", 0.0008, 0.4985, 0.0844], ["Ga", 0.2481, 0.7515, 0.0868], ["Al", 0.5036, 0.0003, 0.0848], ["Ga", 0.7452, 0.2514, 0.0852], ["Al", 0.5025, 0.4939, 0.0844], ["Ga", 0.7522, 0.7488, 0.0859], ["As", 0.1188, 0.3739, 0.0388], ["As", 0.3874, 0.1295, 0.0397], ["As", 0.1293, 0.8753, 0.0419], ["As", 0.3742, 0.6261, 0.0464], ["As", 0.6229, 0.3676, 0.038], ["As", 0.8699, 0.1216, 0.0461], ["As", 0.6251, 0.869, 0.0439], ["As", 0.8854, 0.6339, 0.0425], ["Al", 0.9917, 0.2304, 1.0], ["Ga", 0.2886, 0.9703, 0.0053], ["Al", 0.0134, 0.7523, 0.9958], ["Ga", 0.2212, 0.54, 0.0059], ["Al", 0.4979, 0.2482, 0.9887], ["Ga", 0.7685, 0.9774, 0.005], ["Al", 0.496, 0.7456, 0.002], ["Ga", 0.7387, 0.5248, 0.0063], ["O", 0.931, 0.0838, 0.5497], ["Sc", 0.2031, 0.9709, 0.723], ["O", 0.3917, 0.9888, 0.9028], ["B", 0.6355, 0.095, 0.9363], ["O", 0.837, 0.7248, 0.8379], ["Sc", 0.7901, 0.4185, 0.8257], ["O", 0.0766, 0.8487, 0.7069], ["O", 0.593, 0.4263, 0.5764], ["O", 0.7756, 0.2181, 0.5382], ["O", 0.8609, 0.2411, 0.7018], ["O", 0.6485, 0.8466, 0.5166], ["O", 0.3053, 0.1639, 0.7822], ["O", 0.2761, 0.9669, 0.5008], ["O", 0.8792, 0.6746, 0.5773], ["B", 0.1529, 0.3641, 0.6615], ["O", 0.1053, 0.261, 0.6773], ["B", 0.0735, 0.9242, 0.8053], ["B", 0.9184, 0.3384, 0.4821], ["O", 0.2614, 0.5696, 0.6404], ["O", 0.1564, 0.2239, 0.9323], ["Sc", 0.1159, 0.6533, 0.9164], ["B", 0.4876, 0.3869, 0.5906], ["O", 0.9131, 0.8827, 0.5681], ["O", 0.1105, 0.6376, 0.4486], ["B", 0.77, 0.6777, 0.803], ["O", 0.375, 0.9661, 0.7245], ["B", 0.404, 0.4451, 0.9588], ["B", 0.8412, 0.2905, 0.735], ["Sc", 0.3651, 0.2987, 0.499], ["O", 0.9572, 0.3064, 0.6114], ["Sc", 0.6707, 0.0998, 0.8266], ["O", 0.2953, 0.4024, 0.8703], ["O", 0.0619, 0.9981, 0.4704], ["O", 0.6461, 0.2846, 0.8276], ["O", 0.6399, 0.6046, 0.9159], ["O", 0.5998, 0.8493, 0.9068], ["B", 0.3335, 0.0651, 0.6435], ["B", 0.1531, 0.5717, 0.6588], ["B", 0.0946, 0.79, 0.6709], ["O", 0.041, 0.164, 0.8602], ["B", 0.6537, 0.8405, 0.5564], ["O", 0.7073, 0.0307, 0.9585], ["O", 0.013, 0.732, 0.5292], ["Sc", 0.7006, 0.3732, 0.5279], ["B", 0.2855, 0.0309, 0.9081], ["O", 0.4809, 0.1648, 0.8235], ["B", 0.9217, 0.1823, 0.8519], ["O", 0.8078, 0.3329, 0.4664], ["O", 0.7987, 0.714, 0.7667], ["O", 0.5166, 0.4801, 0.9548], ["O", 0.2638, 0.3636, 0.801], ["O", 0.2586, 0.3594, 0.6417], ["O", 0.0107, 0.7822, 0.9413], ["O", 0.6333, 0.1441, 0.4497], ["O", 0.6356, 0.0597, 0.8938], ["O", 0.223, 0.2274, 0.4699], ["O", 0.3013, 0.5116, 0.954], ["B", 0.1238, 0.9745, 0.6393], ["O", 0.454, 0.1395, 0.479], ["O", 0.5809, 0.9953, 0.7083], ["O", 0.8225, 0.3396, 0.7684], ["Sc", 0.8772, 0.9052, 0.8488], ["O", 0.3807, 0.3288, 0.9663], ["Sc", 0.949, 0.5554, 0.5345], ["O", 0.7931, 0.4986, 0.952], ["O", 0.072, 0.477, 0.9165], ["Sc", 0.1211, 0.8488, 0.4982], ["O", 0.6229, 0.6333, 0.9899], ["Sc", 0.5979, 0.6753, 0.5064], ["B", 0.936, 0.7665, 0.5596], ["Sc", 0.8897, 0.8288, 0.7343], ["O", 0.2337, 0.005, 0.6588], ["O", 0.566, 0.1843, 0.9478], ["B", 0.5276, 0.2826, 0.8256], ["B", 0.8839, 0.181, 0.5312], ["O", 0.0443, 0.4622, 0.5712], ["O", 0.7278, 0.5586, 0.5231], ["O", 0.4484, 0.7268, 0.8615], ["B", 0.3313, 0.7525, 0.86], ["O", 0.4395, 0.9077, 0.4573], ["B", 0.1558, 0.13, 0.9562], ["B", 0.9829, 0.9766, 0.5558], ["O", 0.6389, 0.7354, 0.576], ["O", 0.4359, 0.0626, 0.6643], ["O", 0.8752, 0.9069, 0.9067], ["Sc", 0.6187, 0.7086, 0.8647], ["B", 0.6429, 0.9403, 0.8854], ["B", 0.7329, 0.0132, 0.6022], ["O", 0.9756, 0.8845, 0.7889], ["Sc", 0.4208, 0.8289, 0.9239], ["O", 0.233, 0.0342, 0.9468], ["O", 0.4574, 0.3771, 0.8266], ["O", 0.121, 0.6434, 0.981], ["O", 0.3333, 0.4602, 0.5263], ["B", 0.1075, 0.0666, 0.8617], ["O", 0.9632, 0.246, 0.5055], ["B", 0.1391, 0.2194, 0.715], ["Sc", 0.9325, 0.1782, 0.6472], ["O", 0.6688, 0.9457, 0.581], ["B", 0.9516, 0.3972, 0.5856], ["O", 0.4711, 0.685, 0.9515], ["O", 0.5509, 0.5814, 0.4612], ["B", 0.3143, 0.4638, 0.6311], ["Sc", 0.2168, 0.3779, 0.9214], ["B", 0.3362, 0.3808, 0.834], ["B", 0.9168, 0.8605, 0.941], ["B", 0.2878, 0.9111, 0.8097], ["Sc", 0.7175, 0.5829, 0.5853], ["B", 0.2597, 0.2752, 0.7743], ["O", 0.6552, 0.0592, 0.7719], ["O", 0.8435, 0.4346, 0.5688], ["O", 0.5648, 0.3047, 0.4958], ["O", 0.7719, 0.4733, 0.884], ["O", 0.9171, 0.2827, 0.9592], ["B", 0.3855, 0.1085, 0.806], ["Sc", 0.1643, 0.1052, 0.5074], ["B", 0.9354, 0.6395, 0.8432], ["O", 0.7525, 0.5744, 0.6467], ["B", 0.4635, 0.006, 0.7009], ["O", 0.8617, 0.7371, 0.6818], ["B", 0.3468, 0.2017, 0.5794], ["O", 0.2181, 0.0659, 0.8756], ["Sc", 0.917, 0.3885, 0.9164], ["O", 0.4441, 0.2764, 0.5813], ["O", 0.8515, 0.0918, 0.8386], ["O", 0.8794, 0.8637, 0.4421], ["B", 0.5576, 0.1995, 0.4768], ["O", 0.063, 0.9605, 0.8455], ["O", 0.092, 0.1161, 0.9895], ["O", 0.9787, 0.4458, 0.4788], ["O", 0.8835, 0.2932, 0.8592], ["O", 0.2721, 0.7877, 0.4703], ["O", 0.4217, 0.4649, 0.6136], ["O", 0.7771, 0.9508, 0.7277], ["O", 0.397, 0.8661, 0.9833], ["O", 0.1063, 0.1116, 0.7263], ["O", 0.3776, 0.9893, 0.8131], ["O", 0.0996, 0.6706, 0.6711], ["O", 0.6885, 0.9131, 0.8473], ["B", 0.56, 0.5996, 0.9536], ["O", 0.0429, 0.0532, 0.6309], ["O", 0.1841, 0.9388, 0.7872], ["O", 0.0236, 0.6784, 0.8658], ["B", 0.6709, 0.0007, 0.7363], ["O", 0.2678, 0.745, 0.8948], ["O", 0.1096, 0.8532, 0.6363], ["B", 0.3814, 0.5596, 0.5295], ["O", 0.2801, 0.2041, 0.5456], ["O", 0.8826, 0.8737, 0.9809], ["B", 0.8074, 0.6551, 0.6646], ["O", 0.2831, 0.8032, 0.8259], ["O", 0.9174, 0.5381, 0.8232], ["O", 0.7866, 0.0817, 0.6252], ["O", 0.4336, 0.656, 0.534], ["B", 0.3366, 0.8922, 0.4759], ["O", 0.0981, 0.961, 0.547], ["O", 0.3806, 0.3801, 0.4433], ["O", 0.2054, 0.295, 0.7382], ["O", 0.3199, 0.1191, 0.6079], ["O", 0.097, 0.4676, 0.6685], ["B", 0.7326, 0.5247, 0.9177], ["O", 0.6777, 0.6106, 0.8166]]}, "definitions": "The barrier for holes is the channel's valence edge less the insulator's, and that for electrons is the insulator's conduction edge less the channel's. By our own rule, the glass's valence edge passes over one filled level for every 20 anions, which in oxides usually puts it 0.2 to 0.7 eV under the highest, and with nitrogen can put it further. Its conduction edge passes over up to as many empty levels that are spread over fewer than ten atoms.", "run_times": ["r²SCAN and HSE06 on the channel's crystal in our DFT code (8 atoms): 41 s on 16 vCPUs (AMD EPYC).", "melt, quench and vibrations of the glass with PET-MAD, 6 runs (125 atoms): 2,438 to 2,941 s each on 4 vCPUs (AMD EPYC).", "r²SCAN relaxation of the glass in our DFT code, 6 runs (125 atoms): 363 to 1,267 s each on 16 vCPUs (AMD EPYC, Intel Xeon).", "levels of the glass in our DFT code, once with HSE06 and twice with dielectric-dependent PBE0, 6 runs (125 atoms): 294 to 540 s each on 16 vCPUs (AMD EPYC).", "melt and quench of the insulator on the channel with PET-MAD, 10 runs (250 atoms): 692 to 1,489 s each on 16 vCPUs (AMD EPYC, Intel Xeon).", "r²SCAN relaxation of the stack in our DFT code, 10 runs (250 atoms): 233 to 626 s each on 16 vCPUs (AMD EPYC, Intel Xeon)."]}